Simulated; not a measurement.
{"formula": "CrVO3", "space_group": "R-3", "property": "band gap and magnetic moments under pressure", "method": {"name": "r²SCAN+U (U = 1 eV on Cr and 1 eV on V), from cells of slightly less and more volume with the shape and atoms relaxed, at 0 K", "program": "dft", "known_error": "In our tests of r²SCAN on nine mostly stiff crystals without moments, the gap's dE/d ln V was on average 1.0 eV from the measured one and its dE/dP 7 meV per GPa, though a soft crystal's error per GPa can be many times that, and those tests say nothing of a magnet's slopes."}, "notes": ["The remaining notes are on the crystal's structure and ground state.", "In our tests on oxides, the gap in r²SCAN with a U missed measured ones by 0.5 eV on average, and was about as often too wide as too narrow.", "r²SCAN+U can choose the wrong magnetic order, or give one to a crystal that really has none."], "structure": {"cell": {"a": 4.991, "c": 13.812}, "sites": [["Cr", "6c", 0, 0, 0.1531], ["V", "6c", 0, 0, 0.3504], ["O", "18f", 0.001, 0.3064, 0.7511]], "relaxed_in": "r²SCAN+U (U = 1 eV on Cr and 1 eV on V)", "starting_structure": "a calculated one from the Open Quantum Materials Database"}, "values": {"gap_slope_with_pressure_meV_per_GPa": -10.0, "gap_slope_with_log_volume_eV": 2.3, "least_direct_gap_slope_with_log_volume_eV": 2.06, "log_moment_slope_with_log_volume": 0.25, "hydrostatic_bulk_modulus_GPa": 230}, "ground_state": {"method": "r²SCAN+U", "program": "dft", "energy_above_hull_meV_per_atom": 1, "band_gap_eV": 1.21, "magnetic_order": "antiferromagnetic"}, "notes_on_the_results": {"notes": ["With 2% less and more volume (steps of 0.02 in ln V), and the shape and atoms relaxed, in the same magnetic order, the pressure changes by +4.79 and −4.40 GPa, which is a bulk modulus of 230 GPa. Each 1% of volume changes a by 0.34% and c by 0.31%.", "The r²SCAN+U gap changes by −47 meV when squeezed and by +45 meV when stretched, so dE/d ln V is 2.30 eV and dE/dP is −10.0 meV per GPa.", "The least direct gap changes by −42 meV when squeezed and by +40 meV when stretched, so its dE/d ln V is 2.06 eV and its dE/dP is −9.0 meV per GPa.", "The integral of the spin density's size, which is 1.00 μB per atom, changes by −0.51% when squeezed and by +0.50% when stretched, so d ln m/d ln V is 0.25."]}, "run_times": {"this_property": ["r²SCAN+U relaxation in a fixed cell, 5 runs (20 atoms, 242 k-points, spin-polarised): from 18 s (1 step) to 36 s (4 steps) on 16 vCPUs (AMD EPYC), summing to 2.4 min.", "r²SCAN+U single point with band energies, 3 runs (20 atoms, 242 k-points, bands at 34 k-points, spin-polarised): 10 to 18 s each on 16 vCPUs (AMD EPYC), summing to 42 s.", "Together these used 50 vCPU-minutes."]}}